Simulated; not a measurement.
{"formula": "Sr2PtBr8", "space_group": "C2/m", "property": "relaxed structure and formation energy", "method": {"name": "r²SCAN+rVV10", "program": "dft"}, "notes": ["A learned potential took the relaxation's first steps, and DFT finished it. No distortion of lower symmetry was looked for, except any that an order of spins or orbitals brings, so the crystal may be unstable against one.", "The values with spin–orbit coupling rest on a further run, with no atom moved. All the others leave it out.", "The hull is built from a list of measured and predicted phases of these elements, in the same method. Most of those were relaxed by a learned potential and then loosely by DFT, which in a few left the potential's cell as it was.", "In our tests the cohesive energies of 22 transition metals missed by 0.4 eV per atom on average, and a compound carries its elements' errors in proportion.", "A label such as Br1 counts that element's sites, in the structure's order.", "The formation energy is relative to fcc Sr (ferromagnetic in r²SCAN+rVV10, unlike the real metal; the moments lower that metal by about 8 meV per Sr atom), fcc Pt and solid Br₂.", "Our list of phases has no other structure of this formula, so none was compared.", "In our tests on compounds of Rh, Ir, Pd, Pt or Au with oxygen or a halogen, the gap in r²SCAN+rVV10 was typically 30 to 50% narrower than HSE06's, which may itself be too wide."], "structure": {"cell": {"a": 15.49, "b": 6.666, "c": 7.166, "beta": 92.35}, "sites": [["Sr", "4i", 0.1373, 0, 0.543], ["Pt", "2a", 0, 0, 0], ["Br", "4i", 0.1605, 0, 0.9757], ["Br", "4i", 0.3189, 0, 0.4405], ["Br", "8j", 0.0159, 0.2505, 0.2523]], "relaxed_in": "r²SCAN+rVV10", "before_relaxation": {"source": "a calculated one from the Alexandria database", "space_group": "C2/m", "cell": {"a": 16.021, "b": 6.739, "c": 7.313, "beta": 91.23}, "sites": [["Sr", "4i", 0.1375, 0, 0.538], ["Pt", "2a", 0, 0, 0], ["Br", "4i", 0.156, 0, 0.964], ["Br", "4i", 0.3174, 0, 0.4537], ["Br", "8j", 0.0161, 0.2477, 0.2521]]}}, "values": {"formation_energy_eV_per_atom": -1.411, "energy_above_hull_meV_per_atom": 71, "cohesive_energy_eV_per_atom": 3.4, "band_gap_eV": 1.48, "gap_is_direct": false, "least_direct_gap_eV": 1.62, "density_g_per_cm3": 4.53, "volume_Å3_per_atom": 33.61, "magnetic_order": "none", "formation_energy_with_spin_orbit_eV_per_atom": -1.407, "band_gap_with_spin_orbit_eV": 1.48, "least_direct_gap_with_spin_orbit_eV": 1.57, "dimensions_of_bonding": 3, "is_polar": false, "nearest_neighbours_Å": {"Pt–Br": 2.47, "Sr–Br": 2.94}, "neighbours": {"Sr": "8 Br at 2.94 to 3.40 Å", "Pt": "6 Br (4 at 2.47 and 2 at 2.50 Å) [PtBr₆ octahedron, angles 85 to 95°]", "Br1": "1 Pt at 2.50 Å and 1 Sr at 3.11 Å", "Br2": "3 Sr (1 at 2.94 and 2 at 3.40 Å)", "Br3": "1 Pt at 2.47 Å and 2 Sr at 3.22 and 3.30 Å"}, "shortest_distances_of_other_pairs_Å": {"Sr–Pt": 3.98}, "lowest_mixture_of_other_formulas": [{"formula": "SrPtBr6", "space_group": "C2/c", "share_of_atoms": 0.727, "formation_energy_eV_per_atom": -1.128, "structure_is_from": "Alexandria"}, {"formula": "SrBr2", "space_group": "P4/n", "share_of_atoms": 0.273, "formation_energy_eV_per_atom": -2.424, "structure_is_from": "the Materials Project"}], "energy_above_that_mixture_meV_per_atom": 71}, "notes_on_the_results": {"notes": ["Through its 8 Br, Sr shares faces with 1 Sr and 1 Pt, edges with 2 Sr and 1 Pt, and corners with 2 Sr. Through its 6 Br, Pt shares faces with 2 Sr, and edges with 2 Sr.", "No moments survive from a start with parallel spins.", "The band gap is indirect, from the zone-boundary point k = (1, 0, 0) to the zone-boundary point k = (0.5, 0.5, −0.5). The least direct gap lies at a point near k = (0, 0.5, 0.5). Here k is in the reciprocal axes of the conventional cell."], "on_the_method": {"known_error": "On compounds with a large volume per atom in our tests, it missed measured formation enthalpies by 0.06 eV per atom and volumes by 1.7% on average. Its competing phases and elements may have used any of our builds. Put on one zero, their energies agreed within 0.13 meV per atom in nine of ten, but about one magnetic run in fifty ended in another state."}}, "run_times": {"relaxation_and_ground_state": ["The learned potential PET-MAD, first guess at the structure, which DFT may not use (11 atoms): 13 s on 4 vCPUs (AMD EPYC).", "r²SCAN+rVV10 single point, 2 runs (11 atoms): 9 s (18 k-points) and 21 s (32 k-points, spin-polarised) on 4 vCPUs (Intel Xeon).", "r²SCAN+rVV10 single point (11 atoms, 120 k-points): 7 s on 16 vCPUs (Intel Xeon).", "r²SCAN+rVV10 relaxation (11 atoms, 32 k-points, 6 steps): 8 s on 16 vCPUs (Intel Xeon).", "r²SCAN+rVV10 single point with band energies, 2 runs (11 atoms, 36 k-points): 7 s (bands at 53 k-points) and 11 s (bands at 79 k-points) on 16 vCPUs (Intel Xeon).", "r²SCAN+rVV10+SOC single point with band energies (11 atoms, 18 k-points, bands at 10 k-points): 10 s on 16 vCPUs (Intel Xeon).", "Together these used 14 vCPU-minutes."]}}